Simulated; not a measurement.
{"formula": "Ti5CrGa2", "space_group": "P-4m2", "property": "magnetic ground state among collinear orders", "method": {"name": "r²SCAN", "program": "dft", "known_error": "On metals of V to Ni other than oxides and halides in our tests, it told rightly whether a magnet has a net moment or is an antiferromagnet in 82 of 96, made strong magnets' net moments 14% too large on average, and gave moments to 13 of 22 that have no magnetic order. Its competing phases and elements may have used any of our builds. Put on one zero, their energies agreed within 0.13 meV per atom in nine of ten, but about one magnetic run in fifty ended in another state."}, "notes": ["The moments are spins alone, and a site's is that within a sphere whose radius is about 0.4 of its atom's shortest bond.", "A label such as Ti1 counts that element's sites, in the structure's order.", "r²SCAN puts the magnetic metals Cr, Fe and Co too low in energy beside many of their compounds, so one that has been made can seem unstable, most of all where that element is among its competing phases.", "Plain r²SCAN's moments in the antiferromagnetic metals that we tested were about right where the measured ones are large, but 1 to 2 μB too high where those are about 2 μB or less. Plain r²SCAN also gives moments, small or large, to many metals that have no magnetic order."], "caution": "Some of these results are doubtful; see the notes after them.", "values": {"magnetic_order": "antiferromagnetic", "kind_of_order_is_decided_in_this_method": true, "net_moment_μB_per_formula_unit": 0.0, "site_moments_μB": {"Ti1": [0.91, -0.91], "Ti2": [0.65, -0.65, 0.0], "Cr": [2.71, -2.71]}, "list_of_orders": [{"order": "the ground state's order (spins opposed in all of the Cr–Ti1 pairs at 2.54 Å, half of the Ti1–Ti1 pairs at 5.00 Å and half of the Cr–Cr pairs at 5.00 Å)", "energy_meV_per_magnetic_atom": -64}, {"order": "spins opposed in all of the Cr–Ti1 pairs at 2.54 Å, 3/4 of the Ti1–Ti1 pairs at 5.00 Å and 3/4 of the Cr–Cr pairs at 5.00 Å", "energy_meV_per_magnetic_atom": -54}, {"order": "spins opposed in all of the Cr–Ti1 pairs at 2.54 Å, all of the Ti1–Ti1 pairs at 5.00 Å and all of the Cr–Cr pairs at 5.00 Å", "energy_meV_per_magnetic_atom": -40}, {"order": "spins opposed in all of the Cr–Ti1 pairs at 2.54 Å, none of the Ti1–Ti1 pairs at 5.00 Å and none of the Cr–Cr pairs at 5.00 Å", "energy_meV_per_magnetic_atom": 0}]}, "structure": {"cell": {"a": 5.014, "c": 5.047}, "sites": [["Ti", "1a", 0, 0, 0], ["Ti", "4k", 0.2485, 0.5, 0.2554], ["Cr", "1d", 0, 0, 0.5], ["Ga", "2g", 0, 0.5, 0.7502]], "relaxed_in": "r²SCAN", "starting_structure": "a calculated one from the Open Quantum Materials Database"}, "ground_state": {"method": "r²SCAN", "program": "dft", "energy_above_hull_meV_per_atom": 63}, "notes_on_the_results": {"notes": ["By their coarse meshes of k-points, the list's energies can be several meV off.", "Spins are opposed in half of the Cr–Cr pairs at 5.01 Å and in none at 5.05 Å. The spins form alternating (100) layers, 5.0 Å apart.", "This is the lowest state found from 12 collinear starts. The list's distances and energies, per Cr, are from rougher runs with fewer k-points, on the structure relaxed from parallel spins. With the two compared states relaxed and with the full k-points, this state lies 85 meV per Cr below the state whose large Cr spins are parallel. The list leaves out further states, from +134 up.", "In its magnetic order, a distortion strains the crystal by up to 1.0%, which is averaged out in the structure that is given."]}}